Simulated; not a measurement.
{"formula": "NiCuZn2", "space_group": "P4/mmm", "property": "plasma frequency and Fermi velocity", "method": {"name": "r²SCAN", "program": "The DFT code and BoltzTraP2 26.3.1", "known_error": "In our tests on 28 metals, its plasma frequencies missed the measured ones by 13% in the median and were mostly too high, most of all in the magnets Fe and FeSn, at 1.7 and 2.6 times the measured."}, "notes": ["BoltzTraP2 interpolated the bands from 2366 irreducible k-points. The sums over the Fermi surface are at 300 K, without spin–orbit coupling. The plasma frequency is Drude's, unscreened. All electrons are taken to have one mean free path λ, which isn't calculated. Correlations that make electrons heavier are left out."], "values": {"plasma_frequency_eV": 7.39, "rms_fermi_velocity_1e5_m_per_s": 7.67, "resistivity_times_mean_free_path_1e-16_ohm_m2": 7.18, "lowest_plasma_frequency_eV": 7.14, "highest_plasma_frequency_eV": 7.86, "resistivity_times_mean_free_path_along_best_axis_1e-16_ohm_m2": 7.08, "resistivity_times_mean_free_path_along_worst_axis_1e-16_ohm_m2": 7.24}, "structure": {"cell": {"a": 3.779, "c": 3.358}, "sites": [["Ni", "1a", 0, 0, 0], ["Cu", "1c", 0.5, 0.5, 0], ["Zn", "2e", 0, 0.5, 0.5]], "relaxed_in": "r²SCAN", "starting_structure": "a calculated one from the Alexandria database"}, "ground_state": {"method": "r²SCAN", "program": "dft", "energy_above_hull_meV_per_atom": 10, "magnetic_order": "none"}, "notes_on_the_results": {"notes": ["The plasma frequency is 7.14 eV in the ab plane and 7.86 along c, with a root mean square of 7.39. On their own k-mesh, these sums have 0.43 states per eV and atom at the Fermi level.", "The resistivity times λ is 7.24 × 10⁻¹⁶ Ω m² in the ab plane and 7.08 along c, with a harmonic mean of 7.18.", "The remaining notes are on the crystal's structure and ground state.", "The crystal's relaxation began in space group Pmm2 with 4 atoms in the primitive cell, and ended within 0.03 Å of the higher symmetry of space group P4/mmm."]}, "run_times": {"this_property": ["r²SCAN single point with band energies, 6 runs (4 atoms, 896 k-points): from 14 s (bands at 150 k-points) to 22 s (bands at 900 k-points) on 4 vCPUs (Intel Xeon), summing to 1.7 min.", "r²SCAN single point with band energies (4 atoms, 896 k-points, bands at 2,366 k-points): 10 s on 16 vCPUs (Intel Xeon).", "BoltzTraP2, band interpolation and Boltzmann transport, 4 runs (4 atoms, 3 bands): from 9 s (371 irreducible k-points) to 56 s (2,366 irreducible k-points) on 4 vCPUs (AMD EPYC), summing to 91 s.", "Together these used 16 vCPU-minutes."]}}